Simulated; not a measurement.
{"material": "amorphous Fe₆₅Nb₂₀Si₁₅", "nominal_atomic_percent": {"Fe": 65.0, "Nb": 20.0, "Si": 15.0}, "how_its_cells_were_made": "The learned potential PET-OMat-S 1.0 cooled 4 melts of about 100 atoms (starting temperature 1900 to 2000 K) at 21 to 22 K/ps, with its pressure corrected to DFT's, to 45% of their starting temperature, and then to 300 K in a few ps. VASP, in r²SCAN at one k-point, with collinear spin from a ferromagnetic start, then relaxed each glass's atoms and volume at 0 K. So fast a quench leaves more disorder than a real glass has, and the composition may really crystallise or unmix.", "cell": "Number 4 of 4. One cell's values scatter about the glass's.", "atoms_in_the_cell": {"Fe": 65, "Nb": 20, "Si": 15}, "structure": {"method": "A learned potential's quench, relaxed in r²SCAN by VASP.", "cubic_cell_side_angstrom": 10.95, "positions_angstrom": {"Fe": [[2.75, 1.44, 9.07], [8.9, 0.76, 2.21], [6.59, 8.1, 9.0], [6.16, 6.22, 10.51], [0.1, 0.79, 1.24], [4.19, 2.05, 6.74], [5.0, 10.74, 5.91], [4.22, 8.93, 7.85], [3.18, 3.29, 10.86], [1.53, 6.75, 1.41], [6.59, 10.67, 1.22], [5.03, 2.84, 8.92], [9.1, 3.49, 9.43], [6.25, 5.25, 1.93], [7.79, 4.48, 0.2], [3.92, 9.88, 1.23], [4.98, 0.36, 8.43], [4.2, 5.1, 9.57], [1.45, 9.15, 0.96], [0.57, 7.64, 10.03], [1.7, 3.48, 3.91], [9.52, 1.0, 9.66], [5.51, 1.99, 4.51], [2.67, 0.08, 7.13], [0.06, 0.04, 7.36], [9.76, 8.18, 4.21], [3.55, 6.76, 5.82], [7.55, 9.41, 5.3], [2.24, 1.94, 2.12], [3.88, 5.67, 1.15], [2.33, 10.39, 2.98], [2.54, 6.38, 8.21], [10.09, 6.32, 5.61], [8.51, 4.34, 2.57], [1.85, 5.38, 10.4], [3.84, 4.03, 5.12], [6.01, 5.7, 5.99], [6.33, 4.26, 4.06], [10.36, 5.11, 0.53], [3.14, 1.2, 4.55], [6.43, 3.25, 6.38], [0.13, 4.85, 8.93], [7.13, 1.65, 8.26], [6.74, 2.43, 1.98], [1.72, 4.35, 1.65], [7.37, 10.62, 9.68], [10.3, 7.75, 1.61], [0.36, 2.1, 8.39], [8.29, 4.8, 5.48], [9.78, 9.06, 8.78], [10.7, 3.13, 2.41], [10.11, 8.88, 6.37], [0.76, 10.63, 9.6], [6.84, 4.68, 8.55], [1.11, 10.38, 5.16], [5.59, 8.08, 5.95], [3.06, 10.04, 9.66], [7.22, 2.11, 10.51], [10.8, 6.92, 7.76], [3.29, 7.87, 2.48], [7.68, 8.55, 0.06], [4.87, 6.26, 3.7], [7.07, 0.84, 6.05], [0.42, 1.25, 3.65], [6.91, 0.25, 3.66]], "Nb": [[1.53, 8.72, 7.55], [1.37, 5.31, 5.99], [7.41, 6.84, 3.99], [5.17, 9.31, 3.64], [4.23, 3.46, 2.6], [9.24, 2.5, 6.96], [1.31, 7.91, 4.28], [3.47, 7.65, 10.38], [1.23, 2.12, 6.0], [4.71, 1.23, 0.08], [8.03, 7.34, 6.96], [5.75, 7.83, 1.46], [9.69, 9.84, 0.26], [8.2, 2.43, 4.23], [10.66, 5.72, 3.17], [0.69, 2.79, 10.7], [2.36, 3.71, 8.25], [8.15, 9.21, 2.65], [8.9, 6.63, 9.78], [9.54, 0.07, 4.99]], "Si": [[9.17, 2.64, 0.77], [5.08, 6.7, 8.05], [9.17, 5.09, 7.61], [4.54, 4.51, 7.28], [2.58, 5.67, 3.52], [2.21, 0.48, 0.34], [10.4, 3.74, 4.85], [5.51, 3.82, 0.18], [5.32, 9.6, 10.3], [6.55, 9.78, 7.43], [8.73, 10.83, 7.56], [10.81, 9.89, 2.84], [3.24, 9.24, 5.48], [4.68, 0.8, 2.64], [8.25, 6.56, 1.44]]}}, "density": {"method": "The volume that VASP's r²SCAN gave after the learned potential's quench.", "known_error": "Against 31 measured amorphous metals it was 3% high on average, and its root-mean-square error in a change was 9%.", "g_per_cm3": 7.47}}